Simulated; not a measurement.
{"kind": "the pinning of a ferroelectric domain wall by a point defect", "material": "AlN", "phase": "wurtzite (P6₃mc), whose non-polar parent has flat hexagonal layers. That phase is assumed, and needn't be the stable one, nor switch in practice", "condition": "on its own relaxed lattice", "wall": "180° wall on (21-30), an IDB* with a kink every 2½ cells, whose step moves those kinks", "defect": "a vacancy of Al paired with O in place of N, with a charge of −2", "site": "at (0.333, 0.667, 0) and (−0.333, 0.333, 0) of the non-polar parent's cell", "method": "Plane-wave PAW DFT at 0 K, with no applied field and no zero-point energy, in our DFT code, whose builds are named with the runs below. The main method is r²SCAN+rVV10, on whose forces the structures were relaxed. The periodic cell has 216 sites and two walls, and is 27 Å long. Its vectors are held at the clean cell's, midway through a step. The defect repeats every 8.2 Å along the wall, one to 82 Å², and every energy is for that area. A uniform background balances its charge, with no correction. Its images make a charged sheet, whose field can attract a wall that is more polarisable than a domain. One wall was put at 8 places, 1.0 Å apart. At each, the defect began on its own site, wherever the switching had carried that, and its diffusion wasn't searched. Deep in a domain the defect lies 8.6 Å or more from either wall. Each time DFT relaxed it, the learned potential PET-MAD then relaxed 11 shaken copies, and DFT tried the lowest other forms that it found, and those from the wall's other places, if any. A wall's stated distance leaves out any slide or lean of under a fifth of a step. At its lowest place, the host's moves and any empty site count from a clean cell whose wall lies only about there, which can shift them by 0.1 Å or more. A climbing elastic band joins each place to the next. It began on the clean wall's path, and on another too where PET-MAD found a lower one from other orders of the moving rows. The values in r²SCAN, PBEsol, LDA and HSE06 are single points on the main method's structures, stretched to each one's own lattice, which tend to agree better than separate relaxations would. Our DFT code's energies are on a shifted 2×2×1 k-mesh, at a cutoff of 540 eV (510 in HSE06). Its search for lower electronic states was on for each of those points, which were closed shells, without spin.", "numerical_checks": "For 55 cases in AlN, GaN and ZnO, a cell of 1.5 or 2 times the area, with longer columns, changed 54 bindings by 0.012 eV on average (7% of their mean size, and 0.15 eV at most, though some under 0.04 eV rose by half or more), and one by 0.22 eV, or 46% (GaN's N vacancy with a charge of +3, which took another form in the wider cell). But the barrier through the defect, less the clean wall's, fell in 46 of the 47 that have one, on average by about 100% of its mean size, and in nine enough to change its sign. For three defects in PbTiO₃, at 2.25 times the area, those two changes were 27% and 87%. For six at HfO₂'s Pbca wall, at twice the area, they were 7% and 104%, and for a charged vacancy the second changed sign. At another of HfO₂'s (010) walls three bindings fell by 8 to 38%, most for a charged vacancy that had held the wall partway through a step. So barriers, and such bindings, hold only for the cell that is named. Other walls of fluorites, and the niobates, hadn't been compared so. In 16 cases VASP's bindings on the same structures differed by 4% on average. Three times as many shaken copies changed none of 15 defects in AlN, HfO₂ and PbTiO₃ by over 1 meV, but shakes can miss a lower form altogether. Only fluorites can have had such starts, and the method says if they did. ", "series": ["The 180° wall on (21-30), an IDB* with a kink every 2½ cells, whose step moves those kinks, in AlN, on its own relaxed lattice, with a defect at (0.333, 0.667, 0) and (−0.333, 0.333, 0) of the non-polar parent's cell, in a supercell of 216 sites, changing the defect"], "lab_check": "No measured barrier or binding energy was found, nor any directly measured wall energy, so those are unchecked. The main method met five of six marks on walls' structure and gap, which were set beforehand. At GaN's (10-10) wall one domain's Ga layers lie 7.5 pm along c from the other's N layers, against a measured 8 ± 1 (7% less), and the wall expands by 4.7 pm, against 0 ± 4, which is the miss (1.7% of the planes' spacing; Labat et al., doi:10.1021/acsnano.5b03857). That plane is lower than (11-20), as is seen. The gap there is unchanged within 0.4%, where luminescence suggests a fall of 0.55% (arXiv:1607.04036). That met its mark only barely, so small changes of a gap shouldn't be trusted. In GaN with 31% Sc, the steps between facing columns are 2% larger for the metals, and 15% smaller for N, than those imaged in a film that its authors modelled at that share (arXiv:2312.08645).", "frame": "The wall lies in the xy plane, with the domain A above it and B below, and a step moves it upwards, so that B grows. From the non-polar parent, A's cations are shifted against its anions towards +x, and B's towards −x, and at a 90° wall both towards +z as well. A row is a line of atoms along x.", "meanings": "The binding energy is how far the lowest of the wall's places lies below the defect deep in the domain that it prefers. It's about zero or negative for a defect that repels the wall. The highest climb is the largest rise from any place to a later one as the wall passes, where steps beyond those calculated are taken to have the clean barrier.", "binding_energy_eV": {"r²SCAN+rVV10": 0.573, "r²SCAN": 0.556, "PBEsol": 0.569, "LDA": 0.589, "HSE06": 0.573}, "energy_deep_in_B_less_that_deep_in_A_eV": {"r²SCAN+rVV10": 0.0, "r²SCAN": 0.0, "PBEsol": 0.0, "LDA": 0.0, "HSE06": 0.0}, "clean_wall's_barrier_eV": {"r²SCAN+rVV10": 1.025, "r²SCAN": 1.027, "PBEsol": 0.94, "LDA": 0.976, "HSE06": 1.011}, "highest_climb_to_pass_the_defect_upwards_and_downwards_eV": {"r²SCAN+rVV10": [1.771, 1.676], "r²SCAN": [1.759, 1.66], "PBEsol": [1.677, 1.584], "LDA": [1.735, 1.646], "HSE06": [1.763, 1.66]}, "agreement": "The methods agree on the sign of the defect's binding energy to the wall, and span 6% of the largest value. The methods agree on the sign of the highest climb to pass the defect, in the harder direction, less the clean wall's barrier, and span 4% of the largest value.", "as_the_wall_passes": {"states": ["defect deep in A", "wall 3.6 Å below the pair's middle", "top of band 1", "wall 2.5 Å below the pair's middle", "top of band 2", "wall 1.5 Å below the pair's middle", "top of band 3", "wall 0.5 Å below the pair's middle", "top of band 4", "wall 0.5 Å above the pair's middle", "top of band 5", "wall 1.5 Å above the pair's middle", "top of band 6", "wall 2.5 Å above the pair's middle", "top of band 7", "wall 3.6 Å above the pair's middle", "defect deep in B"], "energies_eV": {"r²SCAN+rVV10": [0.0, -0.031, 1.006, -0.052, 1.103, 0.062, 0.781, -0.573, 0.429, -0.433, -0.126, -0.415, 0.615, 0.301, 1.197, 0.193, 0.0], "r²SCAN": [0.0, -0.032, 1.008, -0.054, 1.105, 0.06, 0.779, -0.556, 0.45, -0.412, -0.088, -0.392, 0.641, 0.308, 1.203, 0.198, 0.0], "PBEsol": [0.0, -0.026, 0.927, -0.043, 1.015, 0.055, 0.692, -0.569, 0.352, -0.437, -0.159, -0.428, 0.521, 0.278, 1.108, 0.179, 0.0], "LDA": [0.0, -0.027, 0.963, -0.044, 1.057, 0.063, 0.735, -0.589, 0.369, -0.454, -0.175, -0.444, 0.539, 0.285, 1.147, 0.185, 0.0], "HSE06": [0.0, -0.031, 0.994, -0.052, 1.087, 0.053, 0.744, -0.573, 0.419, -0.428, -0.108, -0.413, 0.608, 0.304, 1.189, 0.194, 0.0]}}, "in_r²SCAN+rVV10": {"clean_wall_energy_mJ_per_m2": 292, "single_domain": {"lattice_Å": {"a": 3.104, "c": 4.973}, "change_of_polarisation_as_the_wall_passes_by_Berry_phases_µC_per_cm2": 269.7}, "deep_in_A": {"a vacancy of Al": {"distances_of_the_nearest_counter_ions_from_the_empty_site_Å": [2.07, 2.09, 2.14, 2.22, 3.14]}, "O in place of N": {"distances_to_the_nearest_counter_ions_Å": [1.79, 1.81, 1.83, 3.23, 3.33], "Bader_charge": -1.76}, "from_the_first_part_to_the_second_Å": [-0.72, -0.67, -1.98], "furthest_move_of_a_host_atom": "N, by 0.25 Å"}, "deep_in_B": {"a vacancy of Al": {"distances_of_the_nearest_counter_ions_from_the_empty_site_Å": [2.07, 2.09, 2.14, 2.21, 3.13]}, "O in place of N": {"distances_to_the_nearest_counter_ions_Å": [1.79, 1.81, 1.83, 3.23, 3.33], "Bader_charge": -1.76}, "from_the_first_part_to_the_second_Å": [0.72, -0.67, -1.98], "furthest_move_of_a_host_atom": "N, by 0.25 Å"}, "at_the_lowest_of_the_wall's_places": {"a vacancy of Al": {"distances_of_the_nearest_counter_ions_from_the_empty_site_Å": [2.0, 2.03, 2.15, 2.38, 3.17]}, "O in place of N": {"distances_to_the_nearest_counter_ions_Å": [1.79, 1.79, 1.83, 3.2, 3.36], "Bader_charge": -1.76}, "from_the_first_part_to_the_second_Å": [-0.01, -0.67, -2.04], "furthest_move_of_a_host_atom": "N, by 0.47 Å"}}, "from_the_last_filled_level_to_the_first_empty_one_on_the_k-mesh_deep_in_A_deep_in_B_and_at_the_lowest_place_eV": {"about": "The charged sheet bends the bands across this cell, which can narrow these by 1 eV or more, and in a squat cell its images can widen them. So they're neither the crystal's gap nor a lone defect's level.", "r²SCAN+rVV10": [3.07, 3.07, 3.1], "HSE06": [3.82, 3.82, 3.85], "with_the_walls_and_no_defect": {"r²SCAN+rVV10": 5.59, "HSE06": 6.35}}, "structure_in_r²SCAN+rVV10": {"about": "The atoms within 3.9 Å of the first-named part of the defect at the lowest of the wall's places, in Å from it.", "atoms": ["N -0.628 1.870 0.309", "N -0.628 -1.302 1.431", "O -0.007 -0.668 -2.039", "N 2.381 -0.046 -0.109", "Al 1.794 -0.590 -1.709", "Al -2.431 1.706 0.293", "Al -2.429 -1.166 1.290", "Al -0.005 2.291 1.946", "Al -0.004 -0.616 2.960", "Al 2.486 1.727 0.286", "Al 2.478 -1.195 1.301", "Al -0.006 2.916 -0.986", "Al -0.002 -2.924 0.998", "N -3.168 0.004 0.018", "Al -0.649 -2.334 -2.130", "Al -0.679 0.590 -3.117", "N 1.909 2.317 1.997", "N -0.575 1.147 3.371", "N 1.908 -0.604 3.021", "N -0.531 -3.514 -0.728", "N -0.098 2.317 -2.822", "N 1.920 2.925 -1.051", "N 1.902 -2.964 0.988", "Al -3.194 -0.599 -1.720"]}, "run_times": ["r²SCAN+rVV10 relaxation of the unit cell in our DFT code, with starts or steps proposed by the learned potential PET-MAD, and its Berry phases (4 atoms): 26 s on 8 vCPUs (AMD EPYC).", "r²SCAN+rVV10 relaxations and elastic bands of a clean wall in our DFT code, with starts or steps proposed by the learned potential PET-MAD (108 atoms): 710 s on 8 vCPUs (AMD EPYC).", "r²SCAN+rVV10 single points in our DFT code, with a search for lower electronic states, 2 runs (108 to 216 atoms): 142 to 404 s each on 8 vCPUs (AMD EPYC).", "r²SCAN+rVV10 relaxations and elastic bands of the clean wall in the defect's cell, in our DFT code, with starts or steps proposed by the learned potential PET-MAD (216 atoms): 2,170 s on 16 vCPUs (AMD EPYC).", "r²SCAN+rVV10 relaxations of the defect with the wall at one place, in our DFT code, with starts or steps proposed by the learned potential PET-MAD, 10 runs (215 atoms): 121 to 227 s each on 16 vCPUs (AMD EPYC, Intel Xeon).", "r²SCAN+rVV10 relaxations in our DFT code, where the defect's forms at the wall's places differed, from each other's (215 atoms): 560 s on 16 vCPUs (AMD EPYC).", "r²SCAN+rVV10 elastic bands of one step of the wall, in our DFT code, with starts or steps proposed by the learned potential PET-MAD, 7 runs (215 atoms): 852 to 2,380 s each on 16 vCPUs (AMD EPYC).", "r²SCAN relaxation of the unit cell in our DFT code, with starts or steps proposed by the learned potential PET-MAD, and its Berry phases (4 atoms): 22 s on 8 vCPUs (AMD EPYC).", "r²SCAN single points in our DFT code, with a search for lower electronic states (216 atoms): 356 s on 8 vCPUs (AMD EPYC).", "PBEsol relaxation of the unit cell in our DFT code, with starts or steps proposed by the learned potential PET-MAD, and its Berry phases (4 atoms): 20 s on 8 vCPUs (AMD EPYC).", "PBEsol single points in our DFT code, with a search for lower electronic states (216 atoms): 223 s on 8 vCPUs (AMD EPYC).", "LDA relaxation of the unit cell in our DFT code, with starts or steps proposed by the learned potential PET-MAD, and its Berry phases (4 atoms): 17 s on 8 vCPUs (AMD EPYC).", "LDA single points in our DFT code, with a search for lower electronic states (216 atoms): 212 s on 8 vCPUs (AMD EPYC).", "HSE06 relaxation of the unit cell in our DFT code, with starts or steps proposed by the learned potential PET-MAD (4 atoms): 19 s on 8 vCPUs (AMD EPYC).", "HSE06 single points in our DFT code, with a search for lower electronic states, 2 runs (215 to 216 atoms): 95 to 176 s each on one H200.", "r²SCAN+rVV10 single points in our DFT code, with a search for lower electronic states (215 atoms): 1,311 s on 16 vCPUs (Intel Xeon).", "r²SCAN single points in our DFT code, with a search for lower electronic states (215 atoms): 451 s on 16 vCPUs (AMD EPYC).", "PBEsol single points in our DFT code, with a search for lower electronic states (215 atoms): 413 s on 16 vCPUs (AMD EPYC).", "LDA single points in our DFT code, with a search for lower electronic states (215 atoms): 409 s on 16 vCPUs (AMD EPYC)."]}